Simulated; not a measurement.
{"material": "amorphous InGaZnO₄", "defect": "Ca in place of Zn", "method": "These results are calculated by density functional theory, in the hybrid HSE06 unless a key names another functional. The film is modelled by 6 periodic cells, with no surface, which were chosen from 8 for a low energy and a wide gap. First the learned potential PET-MAD-S 1.6 quenched them from the melt at about 60 K/ps, with springs to keep hot anions from pairing. r²SCAN then aged each by keeping whichever of over 100 local disturbances lowered it, and r²SCAN+rVV10 relaxed it to zero stress. Plain r²SCAN then relaxed its atoms once more. Each site is a random Zn atom of a cell. The film only relaxes about the defect, and isn't melted or annealed with it, so an impurity that was there during growth may be bonded otherwise. Our plane-wave PAW DFT code relaxed each charge at fixed volume and spin, first in r²SCAN (500 eV) from distorted starts and from the neighbouring charges' structures, and then in HSE06 (450 eV) from the best of those, at the k-point (¼, ¼, ¼), with Γ too for the band edges. Spin–orbit coupling and zero-point motion are left out. Charged cells have Kumagai and Oba's correction, and vertical levels that of Gake et al., both in our own code, with the film's dielectric constants from perturbation theory in r²SCAN, at Γ in one to three of its cells.", "known_error": "In our tests, mostly on vacancies, H and main-group guests in oxides and nitrides, a site's thermodynamic level in HSE06 moved by 0.05 eV in VASP at the same structures (root mean square), by 0.2 in a cell four times as large, and by 0.2 with 60% more starts, which moved a mean of six sites by 0.1. Most hardly moved, and a few by 1 eV or more. Those starts moved HSE06's vertical levels by 0.4 eV, and formation energies in both HSE06 and r²SCAN by 0.2, apart from two sites in Si₃N₄. Where we compared them, HSE06's gaps of such cells lay from about 1.5 eV under measured ones (SiO₂ and AlN) to about 1 over (Nb₂O₅), so whether a level near an edge is in a real film's gap isn't settled.", "check_against_measurements": "In HSE06, eleven vertical levels in amorphous oxides were 0.9 eV from measured absorption, photoemission and detrapping energies (root mean square), which misses our bar of 0.6, though an absorption also has the attraction that these leave out. The error in a change was 1.2 eV, against 2.1 for predicting none. HSE06's thermodynamic levels in two silicate glasses failed against redox potentials in melts: under 80% of pairs were in order, and changes were worse than predicting none. A melt compensates each charge and these cells don't, and the errors follow the defect's charge, by about 1 eV for each unit.", "definitions": "A level is the Fermi level at which two relaxed charges are equal in energy, whatever barrier lies between them. A vertical level keeps the atoms of its first charge, and has no attraction between electron and hole. Each method's edges are its own highest filled and lowest empty levels of the same cell with nothing added. They can be tail states, and they and the film's own traps can lie on the miscoordinated atoms that a fast quench leaves. U is the level at which a charge gains an electron less that at which it loses one. It is given only at sites where every carrier is on or beside the defect, and the spin on the Ca changes in both steps with no bond between anions made or broken, so its mean needn't be the difference of the mean levels. A carrier counts as spread if under about half of it lies in a sphere of 15 atoms' volume. So small a cell can't hold a shallow, hydrogen-like state. A state with no unpaired electron is spin-restricted. Each method has its own state of each charge, which is the lowest that it found, except that one with a spread carrier has to be 0.7 eV lower to count, and one with a carrier trapped elsewhere 0.5 eV. Charges that weren't tried can be lower, as the film itself can trap further carriers. A bond is any contact within 0.45 Å of the covalent radii's sum that no third atom bridges at over 80°. Formation energies have the Fermi level at the method's own valence edge, and exchange atoms with fcc Ca and hcp Zn. They leave out what the glass itself gained, where undoing the defect shows a gain. If the Ca held all the change, its formal valence would be the charge plus 2.", "charges_tried": ["+1", "0", "−1"], "sites": 6, "levels": [{"charges": "+1/0", "above_valence_edge_in_hse06_ev": {"mean": 0.59, "standard_deviation": 0.25, "sites": 6}, "below_conduction_edge_in_hse06_ev": {"mean": 2.1, "standard_deviation": 0.31, "sites": 6}, "above_valence_edge_by_site_in_hse06_ev": [0.19, 0.71, 0.38, 0.83, 0.78, 0.63], "above_valence_edge_where_all_carriers_are_on_or_beside_the_defect_in_hse06_ev": {"mean": 0.47, "standard_deviation": 0.33, "sites": 3}, "above_valence_edge_in_r2scan_ev": {"mean": -0.04, "standard_deviation": 0.1, "sites": 6}, "notes_on_hse06": ["At 3 of the 6 sites the spin changes on the atoms beside the Ca, and hardly on the Ca itself.", "At 3 of the 6 sites a carrier lies mainly on the film's atoms beyond the defect's first neighbours at charge +1, in a trap that the film has anyway or that the defect made."]}, {"charges": "0/−1", "above_valence_edge_in_hse06_ev": null, "below_conduction_edge_in_hse06_ev": null, "above_valence_edge_by_site_in_hse06_ev": [null, null, null, null, null, null], "notes_on_hse06": ["At all 6 sites there is no value, as a carrier is spread over the cell at charge −1."]}], "vertical_levels": [{"from_charge": "+1", "to_charge": "0", "above_valence_edge_in_hse06_ev": {"mean": 1.96, "standard_deviation": 0.48, "sites": 3}, "below_conduction_edge_in_hse06_ev": {"mean": 0.79, "standard_deviation": 0.45, "sites": 3}, "above_valence_edge_by_site_in_hse06_ev": [1.71, null, 1.65, 2.52, null, null], "notes_on_hse06": ["At 3 of the 6 sites there is no value, as a carrier lay away from the defect, the orbital nearest the gap wasn't the defect's, the changed state wasn't found on it, or a calculation failed. The mean leaves such sites out."]}], "states_in_hse06": [{"charge": "+1", "sites_by_where_its_carriers_lie": {"on or beside the defect": 3, "some trapped elsewhere in the film": 3}, "sites_where_it_is_the_lowest_of_the_charges_tried_somewhere_in_the_gap": 6, "sites_by_unpaired_electrons": {"1": 6}, "sites_by_element_with_most_spin": {"O": 6}, "the_guests_spin_and_bonds_are_of": "the 3 of these sites with no carrier elsewhere", "spin_on_the_added_Ca_where_the_state_has_unpaired_electrons": {"mean": 0.0, "standard_deviation": 0.0, "sites": 3}, "bonds_of_the_added_Ca": {"O": {"mean_number": 6.0, "mean_length_angstrom": 2.33}}, "formation_energy_in_r2scan_ev": {"mean": -2.93, "standard_deviation": 0.47, "sites": 6}}, {"charge": "0", "sites_where_it_is_the_lowest_of_the_charges_tried_somewhere_in_the_gap": 6, "sites_by_unpaired_electrons": {"0": 6}, "bonds_of_the_added_Ca": {"O": {"mean_number": 5.5, "mean_length_angstrom": 2.28}}, "formation_energy_in_r2scan_ev": {"mean": -2.97, "standard_deviation": 0.48, "sites": 6}}, {"charge": "−1", "sites_by_where_its_carriers_lie": {"some spread over the cell": 6}, "sites_where_it_is_the_lowest_of_the_charges_tried_somewhere_in_the_gap": 0}], "film": {"cells": 6, "atoms_in_a_cell": {"Ga": 15, "In": 15, "O": 60, "Zn": 15}, "atoms_of_all_its_cells_by_number_of_bonds_in_r2scan": {"Ga": {"4": 48, "5": 37, "6": 5}, "In": {"5": 43, "6": 47}, "O": {"2": 1, "3": 147, "4": 210, "5": 2}, "Zn": {"3": 1, "4": 60, "5": 28, "6": 1}}, "density_in_r2scan_rvv10_g_per_cm3": 6.09, "static_dielectric_constant_in_r2scan": 12.78, "electronic_dielectric_constant_in_r2scan": 4.14, "gap_in_hse06_ev": 2.69, "gap_in_r2scan_ev": 1.5, "cells_found_to_trap_one_hole_stably_with_nothing_added_in_hse06": "6 of 6", "level_of_that_hole_above_valence_edge_in_hse06_ev": {"mean": 0.62, "standard_deviation": 0.11, "sites": 6}, "cells_found_to_trap_one_electron_stably_with_nothing_added_in_hse06": "0 of 6"}, "run_times": ["a batch of r²SCAN relaxations in our DFT code, 75 runs (105 atoms): 16 to 953 s each on 16 vCPUs (AMD EPYC, Intel Xeon).", "a batch of r²SCAN single points in our DFT code, 6 runs (105 atoms): 10 to 14 s each on 16 vCPUs (AMD EPYC).", "a batch of HSE06 relaxations in our DFT code, 34 runs (105 atoms): 64 to 2,380 s each on 16 vCPUs (AMD EPYC).", "a batch of HSE06 single points in our DFT code, 9 runs (105 atoms): 35 to 124 s each on 16 vCPUs (AMD EPYC)."]}